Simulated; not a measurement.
{"formula": "Ba2AsSe3Br", "space_group": "Pnma", "property": "point defect", "of": {"defect": "interstitial H"}, "method": {"name": "r²SCAN+rVV10 supercell at one k-point, searched from several starting structures in PBEsol, corrected for its size, and set against HSE06's band edges", "program": "VASP 6.6.1, with our DFT code for the band edges and the permittivity, and pydefect 0.10.1 for the correction", "known_error": "This sort of defect wasn't checked systematically, but donors' levels deeper than 0.1 eV were 0.4 eV from measured ones on average, and anion vacancies' 0.6 eV, and localised holes were up to 0.8 eV too deep; formation energies were 0.5 eV off for Schottky and Frenkel pairs, nearly all in halides, and a like calculation of neutral oxygen vacancies was 0.8 eV off."}, "notes": ["Charges from +1 to −1 were calculated, in a supercell of 56 atoms whose images lie 12.3 Å apart. There, at one mean-value k-point, away from Γ, VASP relaxed eleven defect structures with PBEsol, and then, with r²SCAN+rVV10, the best at each charge that the defect held. A relaxation stops, often at its first step in the second functional, once it is predicted to gain under 4 meV more in the first or 8 meV in the second, and that gain is counted. One that runs out of steps may have up to 50 meV left. The size correction (after Kumagai and Oba) uses a static permittivity of 9 to 25 by axis.", "H₂ is taken as no richer than at 1000 K and 1 bar, and all else is at 0 K. Steam and hydrogen's other gaseous compounds are counted only as solids at 0 K, so in a crystal that hydrogen reduces easily the true formation energy is higher.", "The remaining notes are on the crystal's structure and ground state.", "The gap in r²SCAN+rVV10 is typically 20 to 30% too narrow, by our tests."], "caution": "Some of these results are doubtful; see the notes after them.", "structure": {"cell": {"a": 12.281, "b": 7.091, "c": 9.993}, "sites": [["Ba", "4c", 0.1291, 0.25, 0.1421], ["Ba", "4c", 0.1592, 0.25, 0.6901], ["As", "4c", 0.4117, 0.25, 0.9715], ["Se", "4c", 0.395, 0.25, 0.2089], ["Se", "8d", 0.209, 0.0017, 0.4175], ["Br", "4c", 0.4479, 0.25, 0.6081]], "relaxed_in": "r²SCAN+rVV10", "starting_structure": "a calculated one from the Open Quantum Materials Database"}, "values": {"host_band_gap_eV": 2.59, "stable_charges": [1, 0, -1], "transition_levels": [{"charges": "+1/0", "above_valence_band_eV": 1.24, "below_conduction_band_eV": 1.35}, {"charges": "0/-1", "above_valence_band_eV": 1.34, "below_conduction_band_eV": 1.26, "kind": "hole localised at the defect"}], "formation_energy_with_fermi_level_at_valence_band_top_eV": {"+1": 0.51, "0": 1.75, "-1": 3.09}, "formation_energy_with_fermi_level_in_mid_gap_eV": 1.75, "growth_for_these_energies": {"favours_the_defect": "most", "chemical_potentials_from_elements_at_0_K_eV": {"H": -0.71}, "in_equilibrium_with": ["H₂ gas at 1000 K and 1 bar"]}, "unpaired_electrons": {"+1": 0, "0": 1, "-1": 0}}, "ground_state": {"method": "r²SCAN+rVV10", "program": "our DFT code", "energy_above_hull_meV_per_atom": 0, "magnetic_order": "none"}, "notes_on_the_results": {"notes": ["Aligned by the mean electrostatic potential, HSE06's valence-band top lies 0.31 eV below r²SCAN+rVV10's, and its conduction-band bottom 0.24 eV above r²SCAN+rVV10's, whose gap is 2.04 eV with the supercell's settings. Unless it is said below, a deep level stays put while those edges move, so its depth changes by that edge's shift.", "At the level (0/−1) the hole is localised on a single As (one with 2 Se neighbours). Its energy is taken from the orbital that it empties, in the distorted cell with that orbital filled, since r²SCAN would spread it out, and moves with the valence-band top from r²SCAN to HSE06. In our tests holes that spread this far over their neighbours came out 0.2 to 0.3 eV too deep in a cell of the usual size.", "At a charge of +1, it has 1 Se at 1.59 Å. At a charge of −1, it has 1 Se at 1.54 Å, and one As atom has moved 1.2 Å away from it. At a charge of 0 the defect has the localised hole. 38% of its orbital is on one As, with 37% in all on four Se, up to 5.5 Å away. The As's 2 bonds to Se, of 2.41 Å, shorten by 0.06 Å.", "The following capture's numbers are only for information, and aren't settled, since the carrier is loosely trapped, and in GaN such a one's emission came out 0.8 eV too low. At a charge of 0 the defect can capture an electron from the conduction-band bottom, which frees 1.26 eV. The atoms then move, by 3.8 amu^½ Å in mass-weighted distance, and give 0.37 eV to phonons, so the emission peaks at 0.88 eV. Of that relaxation, 0.16 eV is the correction for the cell's size, mostly for the ions' polarisation beyond it. The motion and its forces are only those within the cell. By the forces that set off that motion, the phonons' mean energy is 73 meV, and so the Huang–Rhys factor is 5.1. That makes the band 0.39 eV wide at half its height in the cold, and 0.41 eV at 300 K. The two states' parabolas cross 0.52 eV up, which is the classical barrier to capture without light. Any error in HSE06's gap passes into these energies.", "In r²SCAN+rVV10 the lowest state at a charge of −1 came from the proton's own structure, and lies 0.09 eV below the best from the other starting structures. From +1 to that state the H stays bonded to Se, and one As–Se bond lengthens from 2.44 to 3.63 Å.", "H is bonded at −1 as it is at +1, so it isn't a hydride there, and the two electrons are on the host.", "The charge 0 is stable by only 0.05 eV, which is within this method's error, so it may not be stable at all. Only its likeliest places were calculated, so a lower one may have been missed. Only the nearest neighbours are listed, so longer bonds may be left out. HSE06 often makes so wide a gap too narrow, by a few tenths of an eV or, in the widest, by over 2 eV, so levels may lie further from one edge or both than is given, and one just inside the true gap may be missed. The edges' error also passes into the formation energies of charged states, and of those with a shallow or localised carrier."]}, "run_times": {"this_property": ["Our DFT code, r²SCAN single point (28 atoms, 12 k-points): 19 s on 4 vCPUs (Intel Xeon).", "Our DFT code, r²SCAN single point (28 atoms, 54 k-points): 11 s on 16 vCPUs (AMD EPYC).", "Our DFT code, r²SCAN single point with band energies, 3 runs (28 atoms): from 14 s (24 k-points, bands at 4 k-points) to 52 s (12 k-points, bands at 49 k-points) on 16 vCPUs (Intel Xeon), summing to 99 s.", "Our DFT code, HSE06 single point with band energies (28 atoms, 12 k-points, bands at 3 k-points): 6.1 min on 32 vCPUs (Intel Xeon).", "Our DFT code, r²SCAN DFPT Γ-point phonons, permittivity and Born charges with their ground state (28 atoms, 24 k-points, 72-point k-mesh for the density and further k-points of its own for the field's response): 9.6 min on 16 vCPUs (Intel Xeon).", "Our DFT code, r²SCAN DFPT Γ-point phonons with their ground state (28 atoms, 72 k-points): 7.7 min on 16 vCPUs (Intel Xeon).", "pydefect, finite-size charge corrections, 15 runs: 2 to 4 s each on 4 vCPUs, summing to 35 s.", "Its runs, timed or not, include those on the perfect crystal, and any on an element, but not those behind its hull of competing phases."]}}